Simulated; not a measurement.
{"formula": "Ca5Se4S", "space_group": "Immm", "property": "spin–orbit splittings at the band edges", "method": {"name": "r²SCAN with spin–orbit coupling", "program": "dft", "known_error": "In our tests on 11 semiconductors with no atom heavier than tellurium, r²SCAN's split-off energies were typically 5% under the measured ones (in Carrier and Wei, arXiv:cond-mat/0403409), while its gaps are usually too narrow, and its spin splittings have had only one test against measurement (Sakano et al., arXiv:1205.3005)."}, "notes": ["The bands, and so the gap, were made self-consistent with spin–orbit coupling, with no atom moved.", "The crystal has an inversion, which with time reversal keeps every level twofold, so no band's spins are split.", "Coordinates of k are in the reciprocal axes of the conventional cell.", "The remaining notes are on the crystal's structure and ground state.", "The gap in r²SCAN+rVV10 is typically 20 to 30% too narrow, by our tests."], "structure": {"cell": {"a": 4.141, "b": 5.866, "c": 20.731}, "sites": [["Ca", "2a", 0, 0, 0], ["Ca", "4i", 0, 0, 0.2008], ["Ca", "4i", 0, 0, 0.4041], ["Se", "4j", 0.5, 0, 0.0995], ["Se", "4j", 0.5, 0, 0.3017], ["S", "2d", 0.5, 0, 0.5]], "relaxed_in": "r²SCAN+rVV10", "starting_structure": "a calculated one from the Alexandria database"}, "values": {"r²SCAN_gap_without_the_coupling_eV": 2.5, "r²SCAN_gap_with_the_coupling_eV": 2.39, "valence_top_at": "Γ", "conduction_bottom_at": "zone-boundary point k = (0.5, 0, 0.5)", "valence_split_off_energy_eV": 0.36, "valence_spin_splitting_meV": 0, "valence_spin_splitting_coefficient_α_eV_Å": 0, "conduction_spin_splitting_meV": 0, "conduction_spin_splitting_coefficient_α_eV_Å": 0}, "ground_state": {"method": "r²SCAN+rVV10", "program": "dft", "energy_above_hull_meV_per_atom": 6, "magnetic_order": "none"}, "notes_on_the_results": {"notes": ["Without the coupling, the valence edge at Γ has three levels within 48 meV. With it, the second pair of levels there lies 34 meV lower than the first, and the third 374 meV lower. That fits one threefold level which the crystal field has split, with a split-off energy of 355 meV, though the levels' orbitals weren't examined.", "Without the coupling, the conduction edge isn't a threefold level that lies clear of the other bands, so it gets no split-off energy."]}, "run_times": {"this_property": ["r²SCAN single point, 2 runs (10 atoms): 9 s (40 k-points) and 13 s (160 k-points) on 4 vCPUs (AMD EPYC).", "r²SCAN single point with band energies, 3 runs (10 atoms, 40 k-points): from 9 s (bands at 13 k-points) to 18 s (bands at 60 k-points) on 4 vCPUs (AMD EPYC), summing to 38 s.", "r²SCAN+SOC single point with band energies (10 atoms, 40 k-points, with a search for the band edges over many further k-points): 20 s on 16 vCPUs (AMD EPYC).", "Together these used 9.3 vCPU-minutes."]}}